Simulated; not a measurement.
{"formula": "Na3Cr2ZrTe6", "space_group": "C2/m", "property": "orbital make-up of the electronic states", "method": {"name": "r²SCAN+rVV10, with Löwdin's projections of the states", "program": "our DFT code", "known_error": "In our tests on 61 crystals, our DFT code and VASP agreed within 0.05 eV on a centre and 1 point on a share nine times in ten, but another choice of orbitals often changes a share by 10 to 60% of itself, and typically moves a centre by 0.1 eV, or by 0.3 for an early metal's d and 0.7 for a metal's p."}, "notes": ["Our DFT code projects the states on free atoms' orbitals, made orthogonal by Löwdin's method, and our own script averages over energy, so counts and shares are approximate.", "A shell's centre is the mean energy of the middle 80% of its filled states, over all its element's atoms, and its marks are the means around their 10% and 90% points. Its count includes its share of the bonds, so a formally empty shell has one too.", "Energies are from the Fermi level, and states are counted down to −17 eV. A shell may have gaps between its marks, so its centre is a mean and needn't be a level. Weight in a distant band can pull a mark far out, and the centre too.", "Densities of states are of both spins, and are converged to about 5%, except beside narrow peaks and in dips. Those at the Fermi level are averaged over about 0.1 eV, so beside a steep edge they take in its tail.", "The rest of the states lies in shells that aren't named, such as most elements' outer s, or in no orbital, as between the atoms. Most metals' empty p shells aren't projected on, so their neighbours' counts and shares take in part of that weight.", "These states are calculated without spin–orbit coupling, which would split Te 5p.", "The remaining notes are on the crystal's structure and ground state.", "r²SCAN+rVV10 can give a metal moments that are too large, or that the real one lacks, and can choose the wrong order.", "r²SCAN puts the magnetic metals Cr, Fe and Co too low in energy beside many of their compounds, so this crystal's energy above the hull may be too high."], "structure": {"cell": {"a": 7.146, "b": 12.367, "c": 7.753, "beta": 108.02}, "sites": [["Na", "2a", 0, 0, 0], ["Na", "4g", 0, 0.3368, 0], ["Cr", "4h", 0, 0.1671, 0.5], ["Zr", "2d", 0, 0.5, 0.5], ["Te", "4i", 0.2276, 0, 0.7132], ["Te", "8j", 0.2427, 0.3284, 0.7139]], "relaxed_in": "r²SCAN+rVV10", "starting_structure": "a calculated one from the Alexandria database"}, "values": {"filled_shells": {"Cr 3d": {"electrons_per_atom": 4.8, "centre_eV": -2.56, "lower_mark_eV": -4.2, "upper_mark_eV": -1.4}, "Zr 4d": {"electrons_per_atom": 2.7, "centre_eV": null, "lower_mark_eV": null, "upper_mark_eV": -1.4}, "Te 5s": {"electrons_per_atom": 1.8, "centre_eV": -11.6, "lower_mark_eV": -12.2, "upper_mark_eV": -10.1}, "Te 5p": {"electrons_per_atom": 4.8, "centre_eV": -3.2, "lower_mark_eV": -4.8, "upper_mark_eV": -1.6}}, "states_at_the_fermi_level_per_eV_per_atom": 0.45, "mean_states_per_eV_per_atom_in_ranges_from_the_fermi_level": {"−1.5 to 0 eV": 0.19, "−0.3 to 0 eV": 0.28, "0 to 0.3 eV": 0.54, "0 to 1.5 eV": 0.5}, "shares_at_the_fermi_level_percent": {"Cr 3d": 40, "Te 5p": 31, "Zr 4d": 19, "Te 5s": 3, "the rest": 6}, "states_at_the_fermi_level_per_eV_per_atom_of_its_element": {"Cr 3d": 1.09, "Zr 4d": 1.03, "Te 5s": 0.029, "Te 5p": 0.28}}, "ground_state": {"method": "r²SCAN+rVV10", "program": "our DFT code", "energy_above_hull_meV_per_atom": 36, "magnetic_order": "ferromagnetic"}, "notes_on_the_results": {"notes": ["Part of Zr 4d lies far down, among the s bands, which pull its lower mark down to −8.1 eV, and can pull its centre too, which comes out at −3.43 eV, so neither is given as a value.", "Within 1.5 eV of the Fermi level the density of states, per eV and atom and averaged over about 0.1 eV, is highest (0.98) at +0.75 eV. It stays above half of that from +0.38 to +1.08 eV. Within 1.5 eV of the Fermi level it is lowest (0.000) at the upper end of that range.", "The remaining notes are on the crystal's structure and ground state.", "The ground state's Fermi level lies about 0.2 eV above a gap of about 0.4 eV, with 1 electron between them for every 12 atoms."]}, "run_times": {"this_property": ["Our DFT code, r²SCAN+rVV10 single point with density of states (12 atoms, 180 k-points, 1,089-point k-mesh for the density of states, spin-polarised): 2.3 min on 16 vCPUs (Intel Xeon)."]}}